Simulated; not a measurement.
{"film": "amorphous SnO₂", "gas": "N₂", "method": "Plane-wave PAW DFT in VASP 6.6.1, at Γ, in fixed periodic cells with one neutral molecule or atom of the gas. The learned potential PET-MAD-S 1.6, with D3, proposed the sites and paths, and chose the optimiser's steps. Any structure here was then relaxed on r²SCAN+rVV10's own forces, with a cutoff of 400 eV and VASP's standard PAW datasets for most non-metals. Those settings also gave the vibrations, and leave multiple bonds such as N₂'s about 1% too long. Energies are single points at those structures, with more accurate datasets and a cutoff of 600 eV, in r²SCAN+rVV10, rev-vdW-DF2, PBE0-D3(BJ) and r²SCAN. The last lacks long-range dispersion, and any of them may prefer another site or path than the first's. Spin is assumed to be absent. Energies have no zero-point or thermal term, unless they say so.", "cells": "The film is modelled by 6 periodic cells, with no surface, which were chosen from 8 for a low energy and a wide gap. First the learned potential PET-MAD-S 1.6 quenched them from the melt at a median of about 60 K/ps, with springs to keep hot anions from pairing. r²SCAN, in an earlier build of our DFT code, then aged each by keeping whichever of over 100 local disturbances lowered it, and r²SCAN+rVV10 relaxed it to zero stress. This case tried 5 of them, with their atoms relaxed again in VASP.", "check_against_measurements": "This case has no verdict of its own. r²SCAN+rVV10's medians, with zero-point energy, were compared with measurements by marks that were set beforehand. For He, Ne, H₂, O₂, Ar and N₂ in plain, melt-quenched amorphous SiO₂ they're 0.07 eV from silica glass's heats of solution on average, and five bind too strongly. That passes the mark of 0.1 eV, but is 64% of their mean size, so it shows little more than that they're small. SiO₂ of ordinary density that was built by bond switching does the same.", "known_errors": "These are in r²SCAN+rVV10, with percentages of the values' mean size. A case's cells scatter by 0.12 eV (33%) on average, as a standard deviation, so a median of five is itself rough. In cells of 22 films, nearly all of light elements, eight k-points, relaxing at the final settings, or single points in a second code (our DFT code) each moved the value by at most 0.006 eV (under 2%) on average, as did eight copies of the cell with one molecule, in the learned potential. A harder search from another seed found a site more than 0.05 eV lower in 1 of 30 cells, by 0.38 eV (57% of that one).", "film_alone": {"atoms_in_a_cell": {"O": 70, "Sn": 35}, "density_g_per_cm3": 6.69, "median_gap_at_Γ_eV": {"r²SCAN+rVV10": 1.2, "rev-vdW-DF2": 0.68, "PBE0-D3(BJ)": 2.98, "r²SCAN": 1.22}}, "definitions": "A cell's energy of solution is that of moving one molecule or atom from the vacuum to the lowest site found in that cell, and is negative where it binds. The gas has to stay whole, with no new covalent bond, though it may bind to a metal's ion, and H₂O, NH₃, HF and H₂ to any cation. The potential relaxed it from dozens of starts in each cell, and r²SCAN+rVV10 from the lowest few of those. A real film also has rare sites that cells so small lack, which could hold the first of a gas more tightly. The gas's vibrations are harmonic, with the film held. One whose force constant is negative or under 0.05 eV/Å² is listed as soft, and is raised to that wherever it's used. The film's strain energy is that of its atoms as they stand, with the gas taken away, minus the relaxed film's. Two of the film's atoms count as bonded up to 0.33 Å beyond their covalent radii's sum, but not a metal to a metal, Si or Ge, nor two cations that only share an edge. A bond is listed as broken or made only if their distance also changes by more than 0.5 Å.", "cells_with_a_value": 5, "doubts": ["Some of these results are doubtful; see the notes after them."], "free_gas_in_r²SCAN+rVV10": {"bonds_Å": [1.111], "wavenumbers_per_cm": [2500]}, "median_energy_of_solution_eV": {"r²SCAN+rVV10": 1.52, "rev-vdW-DF2": 1.99, "PBE0-D3(BJ)": 1.42, "r²SCAN": 1.88}, "methods_with_dispersion_agree": {"on_the_sign": true, "spread_eV": 0.57, "as_a_percent_of_r²SCAN+rVV10's": 38}, "r²SCAN+rVV10's_median_with_the_gas's_zero-point_energy_eV": 1.59, "by_cell": {"cell 1": {"energy_above_the_free_gas_eV": {"r²SCAN+rVV10": 1.52, "rev-vdW-DF2": 1.99, "PBE0-D3(BJ)": 1.42, "r²SCAN": 1.88}, "r²SCAN+rVV10": {"zero-point_energy_above_the_free_gas's_eV": 0.07, "gas's_wavenumbers_per_cm": [120, 170, 240, 280, 350, 2450], "gas's_bonds_Å": [1.112], "nearest_contacts_Å": "N···O 2.38, N···O 2.41, N···Sn 2.45, N···O 2.61, N···O 2.63, N···O 2.64", "gas's_Bader_charge": -0.09, "from_its_centre_to_the_untouched_film's_nearest_atom_Å": 1.36, "film's_largest_move_Å": "O 1.11", "film's_strain_energy_eV": 0.78, "part_of_that_which_stays_once_the_film_is_relaxed_without_the_gas_eV": 0.04, "film's_bonds_changed": {"made": {"Sn–O": 1}}, "gas's_atoms_from_its_centre_Å": "N 0.41 0.38 0.02; N -0.41 -0.38 -0.02", "film's_atoms_within_4_Å_of_that_centre": "O 1.39 -1.89 -0.53; O -1.88 1.21 0.97; O -1.44 0.37 -2.42; O 1.40 0.78 -2.36; Sn -2.74 -0.57 0.71; O 2.59 -0.40 1.29; O 0.95 2.90 -0.48; Sn -0.56 2.91 0.93; O 0.68 2.07 2.22; Sn 1.71 -2.15 1.47; Sn 2.35 -1.07 -2.13; Sn 2.70 1.40 2.05; Sn 0.25 -3.46 -1.22; O 0.19 -3.57 0.86; O -2.43 -2.51 1.15; Sn 2.68 2.13 -1.44; O -3.31 -1.30 -1.10; O 3.56 0.24 -1.13; O 0.40 -2.23 3.01; O -1.86 3.24 -0.55; Sn -0.19 1.28 -3.61; O -1.53 -2.97 -1.96; O -0.92 0.13 3.77"}}, "cell 2": {"energy_above_the_free_gas_eV": {"r²SCAN+rVV10": 2.17, "rev-vdW-DF2": 2.34, "PBE0-D3(BJ)": 2.27, "r²SCAN": 2.57}, "r²SCAN+rVV10": {"zero-point_energy_above_the_free_gas's_eV": 0.08, "gas's_wavenumbers_per_cm": [230, 240, 270, 300, 330, 2470], "gas's_bonds_Å": [1.111], "nearest_contacts_Å": "N···O 2.39, N···O 2.41, N···O 2.45, N···O 2.51, N···O 2.55, N···O 2.57", "gas's_Bader_charge": -0.13, "from_its_centre_to_the_untouched_film's_nearest_atom_Å": 1.88, "film's_largest_move_Å": "O 0.59", "film's_strain_energy_eV": 0.74, "film's_bonds_changed": "none", "gas's_atoms_from_its_centre_Å": "N 0.44 0.33 -0.08; N -0.44 -0.33 0.08", "film's_atoms_within_4_Å_of_that_centre": "O 1.19 -1.15 -1.83; O -2.12 1.35 0.71; O 1.53 0.59 2.03; O 0.89 -2.09 1.40; O 0.10 1.97 -1.95; O 0.19 2.62 1.13; O -2.17 -0.11 -2.05; O -1.33 -0.30 2.67; Sn 1.92 0.67 -2.30; O -2.45 -1.82 0.56; Sn -1.04 -2.18 1.97; Sn 1.90 -2.43 -0.54; Sn -1.28 2.87 -0.23; Sn -3.18 0.04 -0.24; Sn -0.04 1.40 2.89; O 2.77 1.62 -0.73; O 3.29 -1.21 0.53; Sn 2.45 -1.12 2.37; O -0.02 -3.56 -0.55; Sn 2.29 2.97 0.73; Sn -1.46 1.54 -3.23"}}, "cell 3": {"energy_above_the_free_gas_eV": {"r²SCAN+rVV10": 0.88, "rev-vdW-DF2": 1.03, "PBE0-D3(BJ)": 1.05, "r²SCAN": 1.28}, "r²SCAN+rVV10": {"zero-point_energy_above_the_free_gas's_eV": 0.08, "gas's_wavenumbers_per_cm": [150, 210, 250, 310, 340, 2450], "gas's_bonds_Å": [1.114], "nearest_contacts_Å": "N···O 2.39, N···O 2.44, N···O 2.55, N···O 2.56, N···Sn 2.56, N···O 2.58", "gas's_Bader_charge": -0.08, "from_its_centre_to_the_untouched_film's_nearest_atom_Å": 2.24, "film's_largest_move_Å": "O 0.29", "film's_strain_energy_eV": 0.34, "film's_bonds_changed": "none", "gas's_atoms_from_its_centre_Å": "N -0.50 -0.01 0.26; N 0.50 0.01 -0.26", "film's_atoms_within_4_Å_of_that_centre": "O -1.67 0.10 -1.88; O 1.41 -2.20 -0.27; O 2.08 -0.53 1.71; O 1.65 2.26 0.17; O -0.65 0.74 2.68; Sn -1.21 2.14 -1.67; O -1.09 -1.87 2.03; O -1.03 2.84 0.19; Sn -2.32 -0.38 2.02; O 0.75 2.19 -2.25; Sn -1.22 -1.94 -2.33; Sn 3.13 1.11 0.87; O 3.10 0.90 -1.29; O -1.29 -3.20 -0.67; O -3.50 -0.53 0.08; O 0.74 -2.20 -2.70; Sn 1.16 0.19 3.41; Sn 2.50 -2.56 1.32; O -3.05 1.52 1.90; O 2.34 1.80 2.67"}}, "cell 4": {"energy_above_the_free_gas_eV": {"r²SCAN+rVV10": 1.96, "rev-vdW-DF2": 2.19, "PBE0-D3(BJ)": 2.05, "r²SCAN": 2.35}, "r²SCAN+rVV10": {"zero-point_energy_above_the_free_gas's_eV": 0.09, "gas's_wavenumbers_per_cm": [200, 230, 300, 330, 380, 2480], "gas's_bonds_Å": [1.11], "nearest_contacts_Å": "N···Sn 2.26, N···O 2.27, N···O 2.37, N···O 2.40, N···O 2.47, N···Sn 2.62", "gas's_Bader_charge": -0.11, "from_its_centre_to_the_untouched_film's_nearest_atom_Å": 2.13, "film's_largest_move_Å": "O 0.38", "film's_strain_energy_eV": 0.68, "film's_bonds_changed": "none", "gas's_atoms_from_its_centre_Å": "N -0.02 0.46 -0.30; N 0.02 -0.46 0.30", "film's_atoms_within_4_Å_of_that_centre": "O -2.19 -0.25 1.12; O 1.67 1.79 0.43; O -1.32 -0.55 -2.05; Sn 1.20 -2.30 0.91; O 1.84 -0.73 1.94; O 2.51 -1.30 -0.37; O 0.35 -2.89 -0.85; O 1.25 1.25 -2.50; Sn -2.95 -0.37 -0.79; Sn -0.81 1.40 -2.62; O -1.07 2.68 1.23; Sn 3.11 0.42 0.76; O -0.30 2.92 -1.36; Sn -1.70 1.23 2.50; O -2.53 1.57 -1.50; O 0.31 1.57 3.04; O -0.52 -2.80 2.00; O -2.41 -2.47 -0.67; Sn 0.88 3.09 1.70; Sn -1.16 -2.54 -2.38; Sn 1.95 2.87 -1.45; Sn -2.05 3.27 -0.46; Sn -2.43 -2.00 2.34; O 1.82 -1.27 -3.32"}}, "cell 5": {"energy_above_the_free_gas_eV": {"r²SCAN+rVV10": -0.06, "rev-vdW-DF2": 0.11, "PBE0-D3(BJ)": -0.03, "r²SCAN": 0.3}, "r²SCAN+rVV10": {"zero-point_energy_above_the_free_gas's_eV": 0.05, "gas's_wavenumbers_per_cm": [70, 130, 130, 210, 210, 2480], "gas's_bonds_Å": [1.113], "nearest_contacts_Å": "N···O 2.61, N···O 2.69, N···O 2.76, N···O 2.85, N···O 3.01, N···O 3.08", "gas's_Bader_charge": -0.04, "from_its_centre_to_the_untouched_film's_nearest_atom_Å": 2.63, "film's_largest_move_Å": "O 0.11", "film's_strain_energy_eV": 0.06, "film's_bonds_changed": "none", "gas's_atoms_from_its_centre_Å": "N 0.12 -0.38 0.39; N -0.12 0.38 -0.39", "film's_atoms_within_4_Å_of_that_centre": "O -0.33 2.41 1.23; O -1.45 -1.55 -1.85; O 1.89 -1.39 -1.61; O -1.56 0.20 2.40; O 0.06 -3.24 -0.75; O 1.90 1.80 -2.10; O 1.64 1.38 2.69; O 3.01 1.59 0.52; Sn 1.60 2.84 1.21; O 2.70 -1.63 1.51; Sn 0.31 -2.40 -2.59; Sn -2.00 -2.99 -0.39; Sn -0.25 1.36 3.37; O -0.61 1.66 -3.22; O -1.73 -2.89 1.60; O -3.33 0.42 -1.76; Sn -1.34 -1.66 3.21; Sn 2.49 0.01 -3.03; O 0.70 -0.77 -3.80; Sn 3.04 -2.51 -0.33; O -1.59 3.28 -1.60; Sn 0.40 3.17 -2.38"}}}, "notes_on_the_results": {"doubts": ["The gas broke up or bonded to the film in 89 of the learned potential's 1268 relaxations to a site. Those runs are left out. Many starts force it into tight places, so that share isn't a likelihood. Such a reaction could hold it more tightly, or carry it through in another form."]}, "run_times": ["r²SCAN+rVV10 relaxation and vibrations of the free gas, in VASP (2 atoms): 443 s on 16 vCPUs (Intel Xeon).", "single points in r²SCAN+rVV10, then rev-vdW-DF2, then r²SCAN, then PBE0-D3(BJ), in VASP, 16 runs (2 to 107 atoms): 156 to 12,977 s each on 16 vCPUs (AMD EPYC, Intel Xeon).", "r²SCAN+rVV10 relaxation of the film alone, in VASP, 13 runs (105 atoms): 371 to 2,879 s each on 16 vCPUs (AMD EPYC, Intel Xeon).", "the search for sites and paths with the learned potential PET-MAD-S 1.6, 5 runs (107 atoms): 2,772 to 10,028 s each on 16 vCPUs (AMD EPYC, Intel Xeon).", "r²SCAN+rVV10 relaxation of the gas at a site, in VASP, 12 runs (107 atoms): 449 to 1,100 s each on 16 vCPUs (AMD EPYC, Intel Xeon).", "r²SCAN+rVV10 search for the saddle at a top, in VASP, 27 runs (107 atoms): 885 to 5,551 s each on 16 vCPUs (AMD EPYC, Intel Xeon).", "r²SCAN+rVV10 relaxations from both sides of the highest top, in VASP, 5 runs (107 atoms): 2,510 to 8,682 s each on 16 vCPUs (AMD EPYC, Intel Xeon).", "single points in r²SCAN+rVV10, in VASP, 10 runs (105 atoms): 526 to 1,430 s each on 16 vCPUs (AMD EPYC, Intel Xeon).", "r²SCAN+rVV10 vibrations of the gas in the held film, in VASP, 10 runs (107 atoms): 1,727 to 3,651 s each on 16 vCPUs (AMD EPYC, Intel Xeon)."]}